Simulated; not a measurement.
{"material": "Al0.75Sc0.25N with Zn on 18.8% of the cation sites and compensating vacancies on 6.25% of the N sites, stress-free", "series": ["Wurtzites with 9 Zn on cation sites and 3 anion vacancies, in a cell of 48 formula units, stress-free: the host changes", "Al0.75Sc0.25N with 9 X on cation sites and 3 anion vacancies, in a cell of 48 formula units, stress-free: the element X changes", "Al0.75Sc0.25N with 3n Zn on cation sites and n anion vacancies, in a cell of 48 formula units, stress-free: the number n changes"], "method": "Plane-wave PAW DFT in our DFT code, with static nuclei, in a neutral periodic cell of 48 formula units, Al27Sc12Zn9N45. Structures were searched with the learned potential PET-MAD, which also proposed the steps, and relaxed on r²SCAN+rVV10's forces at the k-point (¼, ¼, ¼). Values in r²SCAN, PBEsol and LDA are each relaxed again in that functional, on its own lattice, and HSE06's are single points on the r²SCAN+rVV10 structures. Energies, gaps and charges are taken on four k-points that include Γ, after a search for lower electronic states, which also tries spin in the main method, and in the others if the gap is narrow. A gap is between the last filled and the first empty level there, a defect's included. The smooth cutoff is centred at 570 eV, or 510 eV in HSE06. The cell's size and c/a are free, and it keeps its hexagonal shape. The cations are in one fixed quasi-random arrangement. Coordinations are Hoppe's effective ones, with their weighted bond lengths. The dopants' and vacancies' sites aren't searched again in the reversed state, so it can differ in energy. Uniform reversal is a climbing elastic band on which the columns of atoms along c are held in step. The atoms are otherwise free. A barrier is its top over the starting state. That top wasn't tested for a second unstable direction, so a lower way may lie beside it. The polarisation is half the charge that a reversal moves along c, by Berry phases. Those phases, and the images' and the reversed state's energies, are at (¼, ¼, ¼). The steepest slope is the field along c at which the band's own path would run downhill throughout. Nothing is relaxed in a field, so it only estimates the intrinsic coercive field. Real films switch by nuclei and moving walls, at lower fields. The free path holds no atoms, and its barrier depends on the cell's size. It was searched with PET-MAD, on which its way between the saddles rests. The other methods have only the saddle that is highest in the main one.", "known_errors": ["The checks against measurements give mean differences, for r²SCAN+rVV10 unless another method is named. Our marks were set beforehand. A value's is in brackets, and changes between compositions or stresses have to be within 50% of their size, with 80% going the right way.", "The polarisation, against the remanent one of AlScN, AlBN, AlYN, AlGdN, GaScN and ZnMgO films: 7% off on 15 values (mark 10%); the changes are 37% off; 6 of 6 go the right way. This met our marks.", "The steepest slope of a uniform reversal's energy against its polarisation, in stress-free cells, against alloy films' coercive fields: 4.0 times as large on 9 values (mark 50%). This missed our marks. In clamped AlScN it's 6 times. Films switch by nuclei and moving walls.", "That slope's relative changes, against those of coercive fields: the changes are 39% off; 12 of 14 go the right way. This met our marks.", "Barriers have no measured values. Other dopants weren't checked, nor the effects of vacancies.", "VASP's r²SCAN+rVV10 differs by 1% on 6 barriers (of 228 meV per formula unit on average).", "In undoped crystals, on 24 barriers (of 409 meV per formula unit on average), the differences from the RPA are 3% for r²SCAN+rVV10, 4% for r²SCAN, 8% for PBEsol, 4% for LDA and 2% for HSE06.", "The free path is searched twice, the second time harder, and the lower sound one is kept. ", "Our DFT code warns that the Berry phases' mesh is coarse, but 2×2×4 k-points changed 7 polarisations by 0.2% at most.", "Another quasi-random arrangement of the dopants changed 12 uniform barriers by 4% on average, and 19 meV per formula unit at most."], "starting_state": {"r²SCAN+rVV10": {"a_A": 3.271, "c_A": 5.057, "c_over_a": 1.546, "mean_u": 0.4009, "least_and_most_buckling_of_a_column_A": [-0.08, 0.68], "volume_per_cation_site_A3": 23.42, "by_element": {"Al": {"coordination": 3.8, "bond_A": 1.891, "bader_charge_e": 2.49}, "Zn": {"coordination": 3.3, "bond_A": 1.978, "bader_charge_e": 1.02}, "Sc": {"coordination": 4.0, "bond_A": 2.082, "bader_charge_e": 1.88}, "N": {"coordination": 3.8, "bond_A": 1.938, "bader_charge_e": -2.2}}}, "gap_eV": {"r²SCAN+rVV10": 1.44, "HSE06": 2.22}}, "uniform_reversal": {"by the layered hexagonal structure": {"motion": "Each buckled layer flattens, and buckles the other way.", "barrier_meV_per_formula_unit": {"r²SCAN+rVV10": 62.2, "r²SCAN": 72.5, "PBEsol": 45.7, "LDA": 40.3, "HSE06": 67.9}, "polarisation_uC_per_cm2": {"r²SCAN+rVV10": 98.9, "r²SCAN": 99.4, "PBEsol": 98.2, "LDA": 98.8}, "steepest_slope_as_a_field_there_and_back_MV_per_cm": {"r²SCAN+rVV10": [13.1, 14.4], "r²SCAN": [14.6, 15.9], "PBEsol": [9.8, 11.3], "LDA": [9.4, 11.1]}, "reversed_state's_energy_meV_per_formula_unit": {"r²SCAN+rVV10": -6.7, "r²SCAN": -6.2, "PBEsol": -5.6, "LDA": -5.7}, "r²SCAN+rVV10": {"anions'_mean_travel_against_the_cations_A": 1.033, "effective_charge_of_an_anion_over_that_travel_e": -2.98, "images": {"charge_switched_uC_per_cm2": [0.0, 7.0, 17.2, 31.9, 52.4, 74.3, 99.5, 125.3, 144.6, 166.2, 181.2, 191.1, 197.8], "energy_meV_per_formula_unit": [0.0, 7.2, 26.3, 50.1, 61.7, 54.5, 43.8, 48.6, 52.1, 44.0, 21.9, 1.0, -6.7], "largest_force_left_eV_per_A": 0.07}}, "top": {"r²SCAN+rVV10": {"a_A": 3.389, "c_A": 4.489, "c_over_a": 1.325, "mean_u": 0.4583, "least_and_most_buckling_of_a_column_A": [-0.15, 0.26], "volume_per_cation_site_A3": 22.32, "by_element": {"Al": {"coordination": 4.0, "bond_A": 1.923, "bader_charge_e": 2.49}, "Zn": {"coordination": 3.3, "bond_A": 1.999, "bader_charge_e": 1.04}, "Sc": {"coordination": 4.5, "bond_A": 2.102, "bader_charge_e": 1.88}, "N": {"coordination": 4.0, "bond_A": 1.969, "bader_charge_e": -2.21}}}, "gap_eV": {"r²SCAN+rVV10": 0.98, "HSE06": 1.65}}}}, "lowest_free_path_found": {"search": "PET-MAD relaxed 10 paths, towards 1 reversed state. The one that was kept, by its r²SCAN+rVV10 top, began as the route by the layered hexagonal structure, taken by single columns. It has 17 high summits in PET-MAD, of which r²SCAN+rVV10 refined 2.", "barrier_meV_per_formula_unit": {"r²SCAN+rVV10": 45.6, "r²SCAN": 45.6, "PBEsol": 42.1, "LDA": 42.5, "HSE06": 46.0}, "r²SCAN+rVV10": {"barrier_eV_per_cell": 2.19, "barrier_over_the_lowest_uniform_one": 0.73, "columns_at_the_top": {"under a fifth of the way": 12, "on their way": 3, "over four fifths of the way": 9}}, "top": {"r²SCAN+rVV10": {"a_A": 3.292, "c_A": 4.994, "c_over_a": 1.517, "mean_u": 0.4924, "least_and_most_buckling_of_a_column_A": [-0.64, 0.65], "volume_per_cation_site_A3": 23.43, "by_element": {"Al": {"coordination": 3.8, "bond_A": 1.89, "bader_charge_e": 2.49}, "Zn": {"coordination": 3.2, "bond_A": 1.974, "bader_charge_e": 1.02}, "Sc": {"coordination": 4.0, "bond_A": 2.085, "bader_charge_e": 1.89}, "N": {"coordination": 3.8, "bond_A": 1.937, "bader_charge_e": -2.2}}}, "gap_eV": {"r²SCAN+rVV10": 1.33, "HSE06": 2.09}}}, "changes": {"from": "AlN with Sc on 25% of the cation sites, stress-free", "the barrier to uniform reversal by the layered hexagonal structure, in meV per formula unit": {"r²SCAN+rVV10": -55.2, "r²SCAN": -54.3, "PBEsol": -39.7, "LDA": -39.5, "HSE06": -47.4, "methods_agree_on_the_sign": "yes"}, "the barrier on the lowest free path found, in meV per formula unit": {"r²SCAN+rVV10": -29.6, "r²SCAN": -27.6, "PBEsol": -29.3, "LDA": -30.9, "HSE06": -26.3, "methods_agree_on_the_sign": "yes"}, "the polarisation that reverses by the layered hexagonal structure, in μC/cm²": {"r²SCAN+rVV10": -18.0, "r²SCAN": -17.9, "PBEsol": -17.4, "LDA": -17.8, "methods_agree_on_the_sign": "yes"}}, "r²SCAN+rVV10_structure_at_the_top_by_the_layered_hexagonal_structure": {"cell_A": [[10.166, 0.0, 0.0], [0.0, 11.738, 0.0], [0.0, 0.0, 8.978]], "fractional_positions": {"Al": "0.0006 0.0042 0.0012; 0.1593 0.2474 0.9807; 0.0000 0.1682 0.2397; 0.1667 0.4056 0.2305; 0.0172 0.0139 0.4805; 0.9930 0.1608 0.7392; 0.0033 0.5026 0.0024; 0.1619 0.9175 0.2423; 0.0001 0.4953 0.4424; 0.1648 0.7519 0.4990; 0.9919 0.6944 0.7151; 0.1591 0.9235 0.7372; 0.3298 0.1719 0.2478; 0.4957 0.4054 0.2459; 0.5090 0.2484 0.4939; 0.3344 0.4982 0.9975; 0.5002 0.7492 0.9805; 0.5067 0.9168 0.2449; 0.5026 0.7462 0.5018; 0.4996 0.9143 0.7364; 0.8379 0.2436 0.9812; 0.6686 0.1641 0.2308; 0.8303 0.2440 0.4961; 0.8408 0.7431 0.9975; 0.8344 0.9196 0.2031; 0.6665 0.4942 0.4397; 0.8396 0.9234 0.7516", "Zn": "0.1579 0.2504 0.5001; 0.1828 0.4034 0.7481; 0.0046 0.6743 0.2619; 0.6473 0.0170 0.5010; 0.6664 0.1613 0.7495; 0.8496 0.3956 0.7426; 0.6715 0.5033 0.9876; 0.8267 0.7278 0.4720; 0.6809 0.7066 0.7488", "Sc": "0.1523 0.7500 0.9785; 0.3289 0.0019 0.9892; 0.5002 0.2555 0.9806; 0.3357 0.9940 0.4803; 0.3268 0.1694 0.7228; 0.5084 0.4242 0.7253; 0.3310 0.6713 0.2348; 0.3228 0.4946 0.4765; 0.3304 0.6680 0.7373; 0.6659 0.9975 0.9756; 0.8322 0.4069 0.2257; 0.6629 0.6696 0.2297", "N": "0.9951 0.9999 0.2300; 0.1627 0.2444 0.1985; 0.9890 0.1655 0.4577; 0.1488 0.4120 0.4491; 0.9941 0.0017 0.6953; 0.1439 0.2454 0.7332; 0.9952 0.1593 0.9667; 0.1633 0.4217 0.9764; 0.0068 0.5028 0.2171; 0.1599 0.7618 0.2113; 0.0140 0.6464 0.5036; 0.1516 0.9105 0.4624; 0.1559 0.7650 0.7176; 0.9795 0.6500 0.9206; 0.1493 0.9256 0.9611; 0.3313 0.0012 0.2243; 0.4959 0.2473 0.2171; 0.3416 0.1738 0.4670; 0.5130 0.4106 0.4694; 0.3303 0.9882 0.7137; 0.5060 0.2534 0.7124; 0.3229 0.1733 0.9607; 0.4984 0.4308 0.9566; 0.3339 0.4845 0.2189; 0.4988 0.7621 0.2048; 0.3302 0.6793 0.4695; 0.5084 0.9034 0.4654; 0.3306 0.4965 0.7080; 0.5017 0.7556 0.7209; 0.3367 0.6608 0.9704; 0.4966 0.9075 0.9602; 0.6734 0.9946 0.2182; 0.8374 0.2384 0.2080; 0.6690 0.1768 0.4456; 0.8340 0.4186 0.4731; 0.6717 0.9879 0.7247; 0.8365 0.2360 0.7131; 0.6769 0.1704 0.9857; 0.8493 0.4137 0.9541; 0.6542 0.4882 0.2299; 0.8400 0.7631 0.2266; 0.6502 0.6494 0.4687; 0.8421 0.7776 0.6840; 0.6742 0.6762 0.9704; 0.8524 0.9072 0.9685"}}, "run_times": ["one route's r²SCAN+rVV10 relaxations and elastic bands in our DFT code, with starts and steps from PET-MAD (93 atoms): 1,569 s on 8 vCPUs (Intel Xeon).", "a search for paths with PET-MAD, and its r²SCAN+rVV10 saddles in our DFT code, 2 runs (93 atoms): 2,993 to 5,914 s each on 16 vCPUs (AMD EPYC, Intel Xeon).", "r²SCAN+rVV10 single points in our DFT code, with a search for lower electronic states and Bader charges (93 atoms): 1,038 s on 8 vCPUs (Intel Xeon).", "the phases, bands and saddle relaxed again in r²SCAN, in our DFT code, with steps from PET-MAD (93 atoms): 816 s on 8 vCPUs (Intel Xeon).", "r²SCAN single points in our DFT code, with a search for lower electronic states (93 atoms): 413 s on 8 vCPUs (Intel Xeon).", "the phases, bands and saddle relaxed again in PBEsol, in our DFT code, with steps from PET-MAD (93 atoms): 517 s on 8 vCPUs (Intel Xeon).", "PBEsol single points in our DFT code, with a search for lower electronic states (93 atoms): 180 s on 8 vCPUs (Intel Xeon).", "the phases, bands and saddle relaxed again in LDA, in our DFT code, with steps from PET-MAD (93 atoms): 1,077 s on 8 vCPUs (Intel Xeon).", "LDA single points in our DFT code, with a search for lower electronic states (93 atoms): 125 s on 8 vCPUs (AMD EPYC).", "HSE06 single points in our DFT code, with a search for lower electronic states (93 atoms): 117 s on one H100.", "r²SCAN+rVV10 single points in our DFT code, with a search for lower electronic states and Berry phases (93 atoms): 744 s on 8 vCPUs (Intel Xeon).", "r²SCAN single points in our DFT code, with a search for lower electronic states and Berry phases (93 atoms): 684 s on 8 vCPUs (Intel Xeon).", "PBEsol single points in our DFT code, with a search for lower electronic states and Berry phases (93 atoms): 133 s on 8 vCPUs (Intel Xeon).", "LDA single points in our DFT code, with a search for lower electronic states and Berry phases (93 atoms): 160 s on 8 vCPUs (AMD EPYC)."]}